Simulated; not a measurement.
{"title": "A matched pair for the selective deposition of GeSn: SnCl₄, with no inhibitor, on bare Si and on dried SiO₂", "precursor": "SnCl₄ [tin tetrachloride]", "series": ["Selective deposition: each precursor, with no inhibitor, on two surfaces. The first is bare Si(100), with buckled dimers (p(2×2)), and the second is dried amorphous SiO₂, with strained, exposed Si and 1.4 free OH per nm²", "Selective deposition: SnCl₄ [tin tetrachloride], with no inhibitor, on two surfaces. The first is bare Si(100), with buckled dimers (p(2×2)), and the second is each member in turn"], "method": "Plane-wave PAW DFT, on periodic slabs. Learned potentials quenched any glass and proposed the poses and paths, and r²SCAN+rVV10 refined the lowest, so it gives the structures, bond lengths and charges. The other functionals' energies are single points on those structures, with hybrids only where the slab has a gap. A lower pose or path may exist, and only a few sorts of first reaction were searched.", "known_errors": "Such calculations failed our test of whether they predict a measured selectivity. A kinetic rule, which we fixed beforehand, turned their energies into a call of growth on one surface, on the other, or with no selectivity. It was right for 22 of 50 published cases (44%), where always saying “no selectivity” is right for 25. Of the 25 selective cases it got 6 and had 3 backwards, and it called 9 of the other 25 selective. Where all the functionals agreed it was right for 19 of 38. On 24 further cases it got 11, as does that same guess. This tests the slabs, the energies and that rule together, and says nothing of any one energy's accuracy. The simpler comparisons of rates that are given here weren't tested themselves, and neither they nor the methods' agreement should be read as a forecast of whether or where a film grows. Each surface is one small, ideal patch, which is taken to stay as it is. A rate is that of the most reactive site that was found, however scarce, so a face with few such sites can seem as reactive as one with many. Steps, grain boundaries, dirt, later reactions, the precursor's decomposition in the gas and the growth of nuclei are left out, so a ratio of first steps' rates isn't a film's selectivity. This method's transition states missed our check against measurements: r²SCAN+rVV10 put 18 of 19, mostly of small molecules on silicon and metals, lower against the gas than experiments do, and was off by 0.38 eV on average (76% of their mean size, or 3.7 decades in a rate at 250 °C), and rev-vdW-DF2 by 0.30 eV (59%). A second check judged r²SCAN+rVV10's mean errors by pass marks that we fixed beforehand. Its measurements are mostly of small molecules, and its desorptions mostly of weakly bound ones, near 200 K. The 55 free-energy barriers to desorption from metals were 22% off, mostly too high, which passes, but is no better than guessing one value for all (rev-vdW-DF2 was 30% off, mostly too low, and misses). Without Au and Ag r²SCAN+rVV10's error is 32%, which would miss. The 31 on bare oxides and graphite were 18% off, which passes (rev-vdW-DF2 was 29% off, and misses). The 20 prefactors of desorption were 1.5 decades off, mostly too high, which only just passes, but is no better than guessing one value for all. The 16 free-energy barriers to a first reaction on metals were 26% off, mostly too low, which misses (rev-vdW-DF2 was 26% off, mostly too low, and misses). The 14 free-energy barriers to a layer's decomposition on metals were 51% off, mostly too high, which misses, and is no better than guessing one value for all (rev-vdW-DF2 was 50% off, and misses). The worst was four times too high, in a perfect layer that left its fragments no free site, and 3 more layers gave no value. The 10 chances that a precursor reacts at a collision were 4.2 decades off, too high in 8, which misses, and is no better than guessing one value for all (rev-vdW-DF2 was 4.0 decades off, too high in 8, and misses). About half of those references are our estimates from the dose that saturates a face, whereas the calculation is for its best site. The 12 chances that H₂ or CH₄ reacts at a collision with a metal were 1.6 decades off, too high in 12, which passes (rev-vdW-DF2 was 1.0 decades off, too high in 10, and passes). The 43 full layers' densities were 27% off, which misses. On metals the outcome was right for 42 of 43 molecules that react on heating, and 18 of 27 that leave whole, which misses. Another 5 of its slowest cases hadn't ended. No rate was checked for a precursor of Mo, Ru or Hf, on a native oxide, or for any precursor on a layer. The dried SiO₂ slab isn't in its lowest form. The values here count from the slab as it was prepared, unless they say otherwise. ", "definitions": "Energies are electronic ones, in eV, with no zero-point term. A binding energy, a top and a reaction energy count from the surface and the molecule apart, and are negative where they lie lower. A reaction's top is its highest saddle, or what stands in for one, and its products may lie higher still. Its barrier is that top above the whole molecule's bound state, as it's given. No barrier was searched between that state and the gas or a path's start, so the desorption barrier is taken as the binding's size. A reaction's values are those of the site where its path was followed, and its product may lie lower at another. A table of the fastest reaction's rates takes each method's own fastest at each temperature. A star marks what is bound to the surface, and ·H a molecule or ligand that has taken up a hydrogen.", "rates": {"about": "Rates are by transition-state theory, from each named method's energies on r²SCAN+rVV10's structures, with a value for each temperature. The spread is the range of the methods' logarithms. rev-vdW-DF2 and optB88-vdW are close kin, so their agreement shows little. Gases are ideal, with their translation, rigid rotation, symmetry number and spin. Calculated vibrations are r²SCAN+rVV10's harmonic ones, of the whole molecule and of the surface's light atoms that it engages. A small imaginary one counts as real, and any under 50 cm⁻¹ is raised to that. Estimated vibrations come from a rule of ours, which turns a gas's rigid motions into soft vibrations and is fitted to calculated ones, so their prefactors are only typical ones. On 919 calculated states, most of them outside that fit, it misses the free energy's thermal part by 12% on average (about 13-fold in a rate at 280 °C), and by far more with bulky ligands, so it's shifted to match a like calculated state where there is one. Every site is taken to cover 0.2 nm², to match the calculated one, to ignore its neighbours and to trap each molecule that strikes it while it's empty. Desorption follows from that by detailed balance. “At once” marks a constant over kT/h, about 10¹³ s⁻¹, where this theory fails and no spread is given. A reaction's rate is how fast an unreacted site is converted for good, if that were its only reaction. A product can fall back until its by-product leaves, or until a further step uses it up, which is assumed to take a second. Only the time that a site spends unreacted is counted, so a rate can exceed that step's. A reaction with no barrier, whose product lies below the bound molecule, is taken straight from the gas, with no wait as that molecule, so its rate is an upper limit. The rate includes the wait for a molecule, so it can't exceed the collisions, and methods that all reach that limit may still differ on the barrier. Tunnelling, other conformers and a weakly bound molecule's free gliding are left out, so the spread isn't the whole error. These are single steps on an ideal face, and not rates of growth.", "celsius": [250, 400, 550], "pressures_Pa": {"precursor": 10}}, "surfaces": {"bare Si": {"is": "bare Si(100), with buckled dimers (p(2×2))", "note": "The p(2×2) buckling stands in for the real face's closely related c(4×2).", "slab's_band_edges_from_the_vacuum_eV": {"r²SCAN+rVV10": {"highest_filled": -5.35, "lowest_empty": -4.9}, "HSE06-D3(BJ)": {"highest_filled": -5.51, "lowest_empty": -4.7}}}, "dried SiO₂": {"is": "dried amorphous SiO₂, with strained, exposed Si and 1.4 free OH per nm²", "note": "This is one patch of 1.5 nm² of one glass, whose sites differ from each other and from other patches'. It has strained small rings, and hollows about 5 Å deep. Its two silanols are a vicinal pair, with no hydrogen bond. One top Si is strongly flattened, and may be unusually reactive.", "slab's_band_edges_from_the_vacuum_eV": {"r²SCAN+rVV10": {"highest_filled": -8.0, "lowest_empty": -2.2}, "HSE06-D3(BJ)": {"highest_filled": -8.93, "lowest_empty": -2.02}}}}, "precursor_on_the_clean_surfaces": {"bare Si": {"cell": "1.18 nm², 72 atoms before the gas, 2×2 k-points and 510 eV", "doubts": ["Some of these results are doubtful; see the notes after them."], "whole_molecule": {"held_by": "1 bond between its Cl and the face's Si", "shortest_distances_Å": {"its Cl to the face's Si": 2.45}, "its_most_stretched_bond": "Sn–Cl, by 6%", "binding_energy_eV": {"r²SCAN+rVV10": -0.48, "rev-vdW-DF2": -0.58, "optB88-vdW": -0.73, "HSE06-D3(BJ)": -0.62, "spread": "0.25 eV (52%)"}, "vibrations": "calculated", "desorption": {"log10_prefactor_per_second_at_400_C": 15.3, "log10_rate_constant_per_second": {"r²SCAN+rVV10": [12.1, 12.8, "at once"], "rev-vdW-DF2": [11.0, 12.0, 12.6], "optB88-vdW": [9.6, 10.9, 11.7], "HSE06-D3(BJ)": [10.6, 11.7, 12.3], "spread": [2.5, 1.9, null]}}}, "fastest_reaction_by_r²SCAN+rVV10_at_400_C": {"equation": "SnCl₄ → SnCl₃* + Cl*", "doubts": ["Some of these results are doubtful; see the notes after them."], "sort": "scission of its Sn–Cl bond", "reaction_energy_eV": {"r²SCAN+rVV10": -3.25, "rev-vdW-DF2": -3.23, "optB88-vdW": -3.43, "HSE06-D3(BJ)": -3.45, "spread": "0.22 eV (7%)"}, "vibrations": "calculated", "notes_on_the_results": {"doubts": ["No barrier was found on the path to its product, so its rate is an upper limit."]}}, "log10_rate_of_the_fastest_reaction_per_site_per_second": {"r²SCAN+rVV10": [4.2, 4.1, 4.1], "rev-vdW-DF2": [4.2, 4.1, 4.1], "optB88-vdW": [4.2, 4.1, 4.1], "HSE06-D3(BJ)": [4.2, 4.1, 4.1], "spread": [0.0, 0.0, 0.0]}, "notes_on_the_results": {"doubts": ["The search for poses also met a reacted state (SnCl₄ → SnCl₂* + Cl* + Cl*) at about -5.5 eV in r²SCAN+rVV10, below the bound molecule and every product on the surface that is given. No path to it is given, so the molecule may be held more firmly than these values and rates suggest."]}}, "dried SiO₂": {"cell": "1.45 nm², 95 atoms before the gas, 1×1 k-points and 540 eV", "whole_molecule": {"held_by": "1 bond between its Sn and the face's O and 2 hydrogen bonds between its Cl and the face's H", "shortest_distances_Å": {"its Sn to the face's O": 2.38, "its Cl to the face's H": 2.36}, "its_most_stretched_bond": "Sn–Cl, by 3%", "bader_charge_of_the_bound_molecule_e": -0.01, "binding_energy_eV": {"r²SCAN+rVV10": -0.89, "rev-vdW-DF2": -0.7, "optB88-vdW": -0.94, "HSE06-D3(BJ)": -0.97, "ωB97M-V": -0.91, "spread": "0.27 eV (30%)"}, "vibrations": "calculated", "desorption": {"log10_prefactor_per_second_at_400_C": 16.7, "log10_rate_constant_per_second": {"r²SCAN+rVV10": [9.4, 11.1, 12.1], "rev-vdW-DF2": [11.3, 12.5, "at once"], "optB88-vdW": [9.0, 10.7, 11.8], "HSE06-D3(BJ)": [8.7, 10.5, 11.6], "ωB97M-V": [9.3, 11.0, 12.0], "spread": [2.6, 2.0, null]}}}, "fastest_reaction_by_r²SCAN+rVV10_at_400_C": {"equation": "SnCl₄ → SnCl₃* + Cl*, opening one of the face's Si–O bonds", "doubts": ["Some of these results are doubtful; see the notes after them."], "sort": "scission of its Sn–Cl bond", "lengths_at_its_top_Å": {"Sn–Cl, parting": 2.33, "O–Si, parting": 1.89, "Sn–O, forming": 2.49, "Cl–Si, forming": 2.9}, "bader_charge_of_the_gas's_atoms_at_its_end_e": -0.14, "barrier_eV": {"r²SCAN+rVV10": 0.61, "rev-vdW-DF2": 0.61, "optB88-vdW": 0.66, "HSE06-D3(BJ)": 0.63, "ωB97M-V": 0.6, "spread": "0.06 eV (10%)"}, "top_eV": {"r²SCAN+rVV10": -0.28, "rev-vdW-DF2": -0.09, "optB88-vdW": -0.28, "HSE06-D3(BJ)": -0.33, "ωB97M-V": -0.3, "spread": "0.24 eV (86%)"}, "reaction_energy_eV": {"r²SCAN+rVV10": -2.51, "rev-vdW-DF2": -2.14, "optB88-vdW": -2.41, "HSE06-D3(BJ)": -2.71, "ωB97M-V": -2.46, "spread": "0.57 eV (23%)"}, "vibrations": "calculated and estimated", "log10_prefactor_per_second_at_400_C": 13.3, "notes_on_the_results": {"doubts": ["Its top has no imaginary vibration among the atoms that were moved, so it's very flat, or needs more of the face to move."]}}, "log10_rate_of_the_fastest_reaction_per_site_per_second": {"r²SCAN+rVV10": [1.5, 1.3, 1.1], "rev-vdW-DF2": [-0.3, -0.2, -0.4], "optB88-vdW": [1.6, 1.3, 1.0], "HSE06-D3(BJ)": [2.0, 1.7, 1.5], "ωB97M-V": [1.8, 1.4, 1.2], "spread": [2.3, 1.9, 1.9]}, "other_reactions": [{"equation": "SnCl₄ → SnCl₃* + Cl*", "doubts": ["Some of these results are doubtful; see the notes after them."], "r²SCAN+rVV10": {"top_eV": -0.29, "reaction_energy_eV": -1.31}, "notes_on_the_results": {"doubts": ["At 400 °C its product mostly falls back.", "Its top has no imaginary vibration among the atoms that were moved, so it's very flat, or needs more of the face to move."]}}, {"equation": "O–H* + SnCl₄ → O–SnCl₃* + HCl", "r²SCAN+rVV10": {"top_eV": 0.13, "reaction_energy_with_the_by_product_in_the_gas_eV": 0.16}}]}}, "comparison": {"about": "These are calculated steps on ideal slabs, and no forecast of whether or where a film grows, even where the methods agree. A rule that we built on such steps called 22 of 50 published cases of selective deposition rightly (44%), where always saying “no selectivity” gets 25. What follows comes from the same states as the rates above. The precursor's uptake is how often an empty site gains it for at least a second. Where the bound molecule stays that long, every collision is assumed to count, less any that a calculated saddle before that state turns back. Otherwise it's the collisions times the chance of its likeliest reaction that leaves its central atom there. It has a range where a product can fall back or carry that atom off, or where the whole molecule, if it ignored its neighbours, would fill most sites but leaves within a second, as the further step that uses that state up takes a second or no time. Where r²SCAN+rVV10 has a by-product leave within that second, its calculated exit is the further step, and gives no range.", "log10_of_the_precursor's_uptake_on_bare Si_over_that_on_dried SiO₂": {"r²SCAN+rVV10": [2.6, 2.8, 3.0], "rev-vdW-DF2": [4.4, 4.3, 4.4], "optB88-vdW": [2.6, 2.8, 3.1], "HSE06-D3(BJ)": [2.1, 2.4, 2.6], "spread": [2.3, 1.9, 1.8]}, "at_400_C": "By r²SCAN+rVV10, on bare Si the precursor is taken up by reacting (SnCl₄ → SnCl₃* + Cl*), at about 10^4 s⁻¹. On bare Si DFT didn't search for a barrier on the way to that path's start, so the rate may be too high. On dried SiO₂ the precursor is taken up by reacting (SnCl₄ → SnCl₃* + Cl*, opening one of the face's Si–O bonds), at about 10^1 s⁻¹. Its calculated uptake is at least tenfold faster on bare Si by all 4 methods. It's over 1 s⁻¹ on both by r²SCAN+rVV10, optB88-vdW and HSE06-D3(BJ)."}, "run_times": {"about": "Measured hours of all the calculations that this pair draws on, most of which other records share. A card is a GPU.", "programs": ["dft", "PET-MAD-S 1.6.0", "simple-dftd3 1.7"], "r²SCAN+rVV10": {"core_hours": 121.34}, "rev-vdW-DF2": {"core_hours": 6.0}, "optB88-vdW": {"core_hours": 7.18}, "HSE06-D3(BJ)": {"core_hours": 27.78}, "ωB97M-V": {"core_hours": 68.5}, "searches, and other runs": {"core_hours": 57.7, "card_hours": 0.07}}}